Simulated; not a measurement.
{"formula": "SrMg", "space_group": "Pm-3m", "property": "shifts of the vibrations at Γ with pressure", "method": {"name": "harmonic modes at Γ, from force constants by perturbation theory in r²SCAN, in cells with 2% less and more volume, with the shape and atoms relaxed", "program": "The DFT code, with our own scripts for the modes and their slopes", "known_error": "In our only test on a metal, Sb, the slope was nearly twice the measured one, while in 14 insulators without moments, half of 62 measured slopes, all under 10 cm⁻¹ per GPa, were met within 0.4."}, "notes": ["A Grüneisen parameter is −d ln ν/d ln V, and a slope is that times the frequency over the bulk modulus, both at zero pressure and 0 K.", "In our tests on 20 non-magnetic metals in r²SCAN, 1.5 times the k-points along each axis changed the highest line's Grüneisen parameter by 3% or less in 18, and by 10 and 14% in the other two.", "In our tests, two codes' Grüneisen parameters differed by up to 0.15 for lines above 170 cm⁻¹, and mostly by up to 0.4 for those from 90 to 150, and none under 90 was compared.", "The k-points can move a metal's low modes far: in our tests a denser mesh raised one by half in one metal, and made a large imaginary one real in another."], "caution": "Some of these results are doubtful; see the notes after them.", "values": {"highest_mode_slope_cm-1_per_GPa": 11.6, "highest_mode_gruneisen_parameter": 1.39, "least_gruneisen_parameter_of_modes_from_50_cm-1": 1.39, "modes": [{"frequency_cm-1": 171, "symmetry": "T1u", "allowed_in": "infrared", "gruneisen_parameter": 1.39, "slope_cm-1_per_GPa": 11.6, "kinetic_energy_and_motion": "Mg 78%, Sr 22%"}], "bulk_modulus_GPa": 21}, "structure": {"cell": {"a": 4.197}, "sites": [["Sr", "1a", 0, 0, 0], ["Mg", "1b", 0.5, 0.5, 0.5]], "relaxed_in": "r²SCAN", "starting_structure": "a calculated one from the Materials Project"}, "ground_state": {"method": "r²SCAN", "program": "dft", "energy_above_hull_meV_per_atom": 37, "magnetic_order": "none"}, "notes_on_the_results": {"notes": ["If it's really a metal, free electrons largely hide the infrared lines.", "A separate calculation of its harmonic spectrum, by frozen waves, found no imaginary mode at its own wavevectors."]}, "run_times": {"this_property": ["r²SCAN relaxation in a fixed cell, 3 runs (2 atoms, 2,916 k-points, 1 step): 6 to 7 s each on 4 vCPUs (AMD EPYC), summing to 19 s.", "r²SCAN DFPT Γ-point phonons with their ground state, 3 runs (2 atoms, 2,916 k-points): 15 s each on 16 vCPUs (AMD EPYC), summing to 45 s.", "Together these used 13 vCPU-minutes."]}}